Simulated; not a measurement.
{"title": "On GaF₃(01-12) at its fivefold site, one Ga atom takes 2 NH₃", "sort": "ligand addition", "process": "A model of a step in thermal atomic layer etching. Materials and reagents are varied systematically, so this pair needn't be a known or workable etch.", "surface": "GaF₃(01-12) at its fivefold site. The reacting atom is one of the top Ga atoms, chosen for its low coordination. It starts with 5 F as neighbours, of which no F is terminal.", "notation": "Each energy is that of its equation's right side less the left, so it's negative where energy is released. What isn't in square brackets is a gas.", "series": [{"series": "On fluorides and fluorinated surfaces, a metal atom takes 2 NH₃", "what_changes": "the surface", "here": "GaF₃(01-12) at its fivefold site"}, {"series": "On surfaces of GaF₃, a metal atom takes 2 NH₃", "what_changes": "the face or the site", "here": "GaF₃(01-12) at its fivefold site"}, {"series": "On the fivefold site of the (01-12) face of a trifluoride of corner-sharing octahedra, a metal atom takes 2 NH₃", "what_changes": "the compound", "here": "GaF₃"}, {"series": "On GaF₃(01-12) at its fivefold site, one Ga atom takes 2 of a neutral base", "what_changes": "the ligand", "here": "NH₃"}, {"series": "On GaF₃(01-12) at its fivefold site, one Ga atom takes one NH₃ after another", "what_changes": "their number", "here": 2}], "method": {"slab": "The slab was cut from the crystal, at r²SCAN+rVV10's lattice, as a stoichiometric and nonpolar one whose ending the learned potential PET-MAD chose. Both its sides were relaxed in r²SCAN+rVV10 before its lowest atoms were held. For this record DFT relaxed all but the 56 held atoms of the slab's 192 (Ga₄₈F₁₄₄), in a periodic cell of 14.21 by 14.21 Å at 86° (2.01 nm²) that is 30 Å high.", "dft": "Plane-wave PAW DFT in our DFT code, with a cutoff of 570 eV (around which the plane waves fade out), the Γ point alone, Gaussian smearing of 0.02 eV and a dipole correction. Each gas is one molecule in a box, at the same cutoff. Structures were converged on r²SCAN+rVV10's own forces, to 0.03 eV/Å unless a doubt says otherwise, by our optimiser, in which a learned potential only chooses the next point. Each energy is then a single point with a search for lower electronic states, magnetic ones included. The values in HSE06-D3(BJ), rev-vdW-DF2, RPBE and ωB97M-V are such single points on r²SCAN+rVV10's structures, and not those methods' own minima or saddles. RPBE has no dispersion term, so can put a state that dispersion binds, as it does a large adsorbed molecule, far too high.", "search": "Each changed surface was searched with the potential PET-MAD-S 1.6, learned from r²SCAN without spin, with D3(BJ) added, in 144 to 480 relaxations from random starts, short hot dynamics, ligands placed anew and hops of anions. Only forms in which every ligand is whole and bonded to the reacting atom, and no other metal atom has moved by over 1.6 Å, were counted. Those counts include a deeper search, from new starts and with more moves of anions, for the surface with 2 NH₃ on its Ga atom and the surface without its Ga atom and 3 F. The vacancy was also searched without the limit on moves. More starts were then made from these states' forms and their relatives' (with other ligands, or more or fewer, on this slab or a like one), and most were first relaxed and ranked with a second learned potential. Such a start led DFT to the given form of [the surface without its Ga atom and 3 F, with its other metal atoms free to change sites]. This record's counts and times leave out that ranking, and the starts that weren't kept. Molecules' shapes and spins were searched with the learned potential OrbMol-v2. DFT relaxed the lowest one or few of each, and its own lowest is given. A lower form may exist.", "crystal": "The bulk crystal is GaF₃ in the space group R-3c, relaxed in r²SCAN+rVV10, with a 5×5×5 mesh of k-points."}, "known_errors": ["This sort of step hasn't been checked against measurements on surfaces.", "A search with twice the effort and another seed led DFT to a form of one of the changed surfaces over 0.1 eV lower in 11 of 46 repeated cases (by up to 1.33 eV). Those repeats were made without any deeper search. On halides, slabs with 1.5 to 2.1 times the atoms changed 12 cases' energies by 0.076 eV on average (2.1% of their mean size), and by at most 0.22. VASP, on the same structures and where it found the same total moments, changed 26 cases' energies by 0.035 eV on average (1.3% of their mean size), and by at most 0.18. A finer k-mesh changed 24 cases' energies by 0.007 eV on average (0.2% of their mean size), and by at most 0.08.", "With two or more ligands on the atom, one search alone can miss a far lower form. ", "Molecules and crystals passed our check of the changes between like cases, against measured or tabulated enthalpies, which include the vibrations that these energies lack. r²SCAN+rVV10's mean errors, with their shares of the enthalpies' mean size, were 0.17 eV (5%) for 19 sublimations of halides, 0.10 eV (9%) for 13 gaseous dimers and adducts, 0.31 eV (33%) for 9 gas reactions that each exchange two to four F for Cl (half of it from InF₃ alone) and 0.33 eV (35%) for 4 reactions that form gaseous acetylacetonates. In the first two groups its values mostly lie above the enthalpies. On r²SCAN+rVV10's structures the four shares were 4, 8, 50 and 52% in HSE06-D3(BJ); 11, 10, 39 and 46% in rev-vdW-DF2; 43, 42, 41 and 53% in RPBE; 4, 5, 35 and 24% in ωB97M-V.", "Energies are electronic ones, extrapolated to no smearing, with no zero-point, thermal or entropy terms and no spin–orbit coupling. They hold for this slab and coverage, and the slab's size wasn't varied for this case.", "These are differences between minima. No barrier was calculated, nor any decomposition of the ligands, and each gas is the one written molecule, though some would condense or form larger ones."], "values": [{"quantity": "energy to take up the last ligand", "definition": "[the surface with 1 NH₃ on its Ga atom] + NH₃ → [the surface with 2 NH₃ on its Ga atom]", "eV": {"r²SCAN+rVV10": -0.37, "HSE06-D3(BJ)": -0.23, "rev-vdW-DF2": -0.31, "RPBE": 0.33, "ωB97M-V": -0.29}, "agreement": "The 4 methods with dispersion agree on the sign, and span 0.14 eV, or 38% of r²SCAN+rVV10's value. RPBE, without dispersion, has the opposite sign to r²SCAN+rVV10."}, {"quantity": "energy for the atom to leave with its ligands", "definition": "[the surface with 2 NH₃ on its Ga atom] → [the surface without its Ga atom and 3 F] + GaF₃(NH₃)₂", "eV": {"r²SCAN+rVV10": 4.92, "HSE06-D3(BJ)": 4.3, "rev-vdW-DF2": 3.92, "RPBE": 1.69, "ωB97M-V": 4.68}, "agreement": "The 4 methods with dispersion agree on the sign, and span 1.00 eV, or 20% of r²SCAN+rVV10's value. RPBE, without dispersion, has the same sign as r²SCAN+rVV10."}, {"quantity": "energy for the atom to leave as its plain halide", "definition": "[the starting surface] → [the surface without its Ga atom and 3 F] + GaF₃", "eV": {"r²SCAN+rVV10": 4.76, "HSE06-D3(BJ)": 4.23, "rev-vdW-DF2": 3.73, "RPBE": 2.28, "ωB97M-V": 4.55}, "agreement": "The 4 methods with dispersion agree on the sign, and span 1.03 eV, or 22% of r²SCAN+rVV10's value. RPBE, without dispersion, has the same sign as r²SCAN+rVV10."}, {"quantity": "energy of the whole removal from this site", "definition": "[the starting surface] + 2 NH₃ → [the surface without its Ga atom and 3 F] + GaF₃(NH₃)₂", "eV": {"r²SCAN+rVV10": 2.01, "HSE06-D3(BJ)": 1.66, "rev-vdW-DF2": 1.31, "RPBE": 0.36, "ωB97M-V": 1.94}, "agreement": "The 4 methods with dispersion agree on the sign, and span 0.70 eV, or 35% of r²SCAN+rVV10's value. RPBE, without dispersion, has the same sign as r²SCAN+rVV10."}, {"quantity": "energy of the vacancy's healing", "definition": "[the surface without its Ga atom and 3 F] → [the surface without its Ga atom and 3 F, with its other metal atoms free to change sites]", "eV": {"r²SCAN+rVV10": -1.06, "HSE06-D3(BJ)": -1.05, "rev-vdW-DF2": -1.06, "RPBE": -1.36, "ωB97M-V": -1.1}, "agreement": "The 4 methods with dispersion agree on the sign, and span 0.05 eV, or 5% of r²SCAN+rVV10's value. RPBE, without dispersion, has the same sign as r²SCAN+rVV10."}, {"quantity": "energy of the whole removal from the bulk crystal", "definition": "[one Ga atom's share of the bulk crystal] + 2 NH₃ → GaF₃(NH₃)₂", "eV": {"r²SCAN+rVV10": 0.18, "HSE06-D3(BJ)": -0.04, "rev-vdW-DF2": -0.2, "RPBE": -0.79, "ωB97M-V": 0.14}, "agreement": "The 4 methods with dispersion disagree on the sign, and span 0.38 eV, at least twice the size of r²SCAN+rVV10's value. RPBE, without dispersion, has the opposite sign to r²SCAN+rVV10."}], "notes": ["In the search for the surface with 2 NH₃ on its Ga atom, the learned potential met a form 1.88 eV below its own lowest, in which a ligand was no longer bonded to the reacting atom, and which DFT didn't calculate. That form was passed over, so the state may be metastable.", "The energies of leaving and removal are to the vacancy at the atom's own site. Adding the energy of healing gives them once its neighbours have moved."], "states": {"about": "All of these are r²SCAN+rVV10's, unless a key names another method. An atom's number is its place in the cell, and a bonded neighbour is any atom within about 1.3 times the sum of the covalent radii. A slab's gap and edges are those of the whole thin slab at its k-points, surface states and underside included, so they aren't the material's own. Where a molecule has no bound empty level, its LUMO is a state of its box. The dipole is the whole cell's, and is positive where its positive end is on top. Numbers differ from state to state. Positions are those of the reacting atom, its ligands and their bonded neighbours, or of the atoms around a vacancy, with the vacuum along +z.", "each": [{"state": "the starting surface", "formula": "Ga₄₈F₁₄₄", "bonded_neighbours_Å": {"Ga44": "F173 1.83, F96 1.84, F172 1.84, F171 1.85, F175 1.85"}, "bonds_that_tie_it_to_the_surface_Å": {"Ga44": [1.83, 1.84, 1.84, 1.85, 1.85]}, "bader_charges_e": {"Ga44": 2.23}, "gap_eV": {"r²SCAN+rVV10": 4.49, "HSE06-D3(BJ)": 6.03}, "band_edges_from_the_vacuum_eV": {"r²SCAN+rVV10": {"highest_filled": -10.25, "lowest_empty": -5.76}, "HSE06-D3(BJ)": {"highest_filled": -11.43, "lowest_empty": -5.4}}, "dipole_e_Å": 0.0, "positions_Å": "Ga44 1.17 7.77 14.68; F96 -0.48 7.32 15.37; F171 2.97 8.10 14.45; F172 1.01 9.45 15.44; F173 0.60 8.18 12.99; F175 1.55 5.98 14.48"}, {"state": "the surface with 1 NH₃ on its Ga atom", "formula": "Ga₄₈NH₃F₁₄₄", "other_starts_relaxed_by_dft_lie_higher_by_eV": [0.0], "bonded_neighbours_Å": {"Ga44": "F96 1.90, F172 1.90, F171 1.91, F175 1.92, F173 1.92, N193 1.98"}, "bonds_that_tie_it_to_the_surface_Å": {"Ga44": [1.9, 1.9, 1.91, 1.92, 1.92]}, "ligands'_bonds_to_metal_atoms_Å": ["NH₃: N193–Ga44 1.98"], "rise_from_its_starting_place_Å": 0.24, "bader_charges_e": {"Ga44": 2.17, "N193": -1.21, "sum over the ligands": 0.2}, "gap_eV": {"r²SCAN+rVV10": 4.49, "HSE06-D3(BJ)": 6.03}, "dipole_e_Å": 0.62}, {"state": "the surface with 2 NH₃ on its Ga atom", "formula": "Ga₄₈N₂H₆F₁₄₄", "other_starts_relaxed_by_dft_lie_higher_by_eV": [0.0], "bonded_neighbours_Å": {"Ga44": "F171 1.87, F172 1.92, F175 1.94, F173 1.97, N197 1.95, N193 2.02"}, "bonds_that_tie_it_to_the_surface_Å": {"Ga44": [1.87, 1.92, 1.94, 1.97]}, "ligands'_bonds_to_metal_atoms_Å": ["NH₃: N193–Ga44 2.02", "NH₃: N197–Ga44 1.95"], "rise_from_its_starting_place_Å": 0.28, "bader_charges_e": {"Ga44": 2.1, "N193": -1.2, "N197": -1.23, "sum over the ligands": 0.36}, "gap_eV": {"r²SCAN+rVV10": 4.41, "HSE06-D3(BJ)": 5.95}, "band_edges_from_the_vacuum_eV": {"r²SCAN+rVV10": {"highest_filled": -9.34, "lowest_empty": -4.93}, "HSE06-D3(BJ)": {"highest_filled": -10.51, "lowest_empty": -4.56}}, "dipole_e_Å": 1.0, "positions_Å": "Ga44 1.42 7.68 14.96; F171 3.11 8.17 14.34; F172 1.07 9.51 15.43; F173 0.79 8.08 13.14; F175 1.66 5.85 14.37; N193 2.03 7.34 16.86; H194 3.02 7.61 17.01; H195 1.89 6.36 17.10; H196 1.48 7.90 17.49; N197 -0.42 7.27 15.44; H198 -0.48 6.39 15.95; H199 -0.96 7.21 14.57; H200 -0.76 8.01 16.04"}, {"state": "NH₃", "formula": "NH₃", "bader_charges_e": {"N1": -1.05}}, {"state": "the surface without its Ga atom and 3 F", "formula": "Ga₄₇F₁₄₁", "other_starts_relaxed_by_dft_lie_higher_by_eV": [0.08, 0.1, 0.12, 0.19], "bonded_neighbours_Å": {"F170": "Ga40 1.77", "F172": "Ga44 1.72", "F95": "Ga15 1.73", "Ga47": "F180 1.72, F158 1.84, F173 1.89, F166 1.92, F76 1.93", "Ga44": "F172 1.72, F168 1.85, F169 1.89, F98 1.91, F171 1.92", "Ga45": "F179 1.72, F140 1.83, F127 1.86, F148 1.94, F167 1.97", "Ga31": "F174 1.86, F138 1.87, F141 1.90, F139 1.91, F137 1.92, F140 1.94"}, "gap_eV": {"r²SCAN+rVV10": 4.33, "HSE06-D3(BJ)": 5.87}, "dipole_e_Å": 0.64, "positions_Å": "Ga31 8.52 7.81 14.83; Ga44 1.09 4.17 14.93; Ga45 5.00 7.67 15.12; Ga47 1.45 11.27 14.92; F95 12.64 7.85 16.36; F170 0.66 8.26 12.97; F172 1.39 5.84 15.25"}, {"state": "GaF₃(NH₃)₂", "formula": "GaN₂H₆F₃", "bonded_neighbours_Å": {"Ga1": "F3 1.79, F4 1.79, F2 1.79, N5 2.10, N9 2.10"}, "bader_charges_e": {"Ga1": 2.06, "F2": -0.78, "F3": -0.78, "F4": -0.78, "N5": -1.11, "N9": -1.11}, "homo_lumo_gap_eV": {"r²SCAN+rVV10": 7.09, "HSE06-D3(BJ)": 7.89}, "positions_Å": "Ga1 7.95 8.64 8.62; F2 7.84 7.42 7.31; F3 6.47 9.16 9.49; F4 9.53 9.34 9.06; N5 7.66 10.17 7.22; H6 8.46 10.79 7.22; H7 6.83 10.70 7.45; H8 7.56 9.77 6.29; N9 8.23 7.10 10.02; H10 7.48 7.12 10.71; H11 9.12 7.23 10.49; H12 8.23 6.21 9.55"}, {"state": "GaF₃", "formula": "GaF₃", "bonded_neighbours_Å": {"Ga1": "F4 1.72, F2 1.72, F3 1.72"}, "bader_charges_e": {"Ga1": 2.07, "F4": -0.69}}, {"state": "the surface without its Ga atom and 3 F, with its other metal atoms free to change sites", "formula": "Ga₄₇F₁₄₁", "other_starts_relaxed_by_dft_lie_higher_by_eV": [0.74, 0.94, 0.95, 1.15, 1.26], "bonded_neighbours_Å": {"F172": "Ga45 1.95, Ga44 1.96", "Ga45": "F95 1.85, F170 1.86, F169 1.90, F172 1.95, F97 1.98, F96 1.99", "F169": "Ga45 1.90, Ga47 1.97", "F170": "Ga45 1.86, Ga40 1.89", "F95": "Ga45 1.85, Ga15 1.92", "Ga15": "F174 1.71, F179 1.89, F99 1.90, F177 1.91, F95 1.92", "Ga31": "F139 1.72, F138 1.84, F137 1.90, F166 1.91, F127 2.01", "Ga16": "F102 1.85, F101 1.87, F100 1.89, F177 1.90, F99 1.91, F98 1.93"}, "gap_eV": {"r²SCAN+rVV10": 4.44, "HSE06-D3(BJ)": 5.98}, "dipole_e_Å": 0.3}]}, "run_times": ["r²SCAN+rVV10 relaxation in our DFT code, with the learned potential PET-MAD choosing the steps, 16 runs (188 to 200 atoms): 59 to 508 s each on 16 vCPUs (AMD EPYC, AMD EPYC 9755, Intel Xeon).", "r²SCAN+rVV10 single point in our DFT code, with a search for lower electronic states, 16 runs (188 to 200 atoms): 98 to 281 s each on 16 vCPUs (AMD EPYC, AMD EPYC 9755, Intel Xeon 6975P-C).", "search for low forms with the learned potential PET-MAD and D3(BJ), 7 runs (188 to 200 atoms): 2,524 to 4,671 s each on 16 vCPUs (AMD EPYC, Intel Xeon).", "search for low forms with the learned potential PET-MAD and D3(BJ) (192 atoms): 2,441 s on 32 vCPUs (Intel Xeon).", "rev-vdW-DF2 single point in our DFT code, with a search for lower electronic states, 5 runs (188 to 200 atoms): 71 to 220 s each on 16 vCPUs (AMD EPYC, AMD EPYC 9755).", "RPBE single point in our DFT code, with a search for lower electronic states, 5 runs (188 to 200 atoms): 50 to 199 s each on 16 vCPUs (AMD EPYC, AMD EPYC 9755, Intel Xeon).", "HSE06-D3(BJ) single point in our DFT code, with a search for lower electronic states, 2 runs (188 to 192 atoms): 20 to 21 s each on one H200.", "ωB97M-V single point in our DFT code, with a search for lower electronic states (192 atoms): 58 s on one H200.", "HSE06-D3(BJ) single point in our DFT code, with a search for lower electronic states, 3 runs (188 to 200 atoms): 21 to 28 s each on one H100.", "ωB97M-V single point in our DFT code, with a search for lower electronic states, 4 runs (188 to 200 atoms): 59 to 67 s each on one H100.", "search for a molecule's low forms with the learned potential OrbMol-v2, 3 runs (4 to 12 atoms): 16 to 38 s each on 8 vCPUs (AMD EPYC).", "r²SCAN+rVV10 relaxation of a molecule in our DFT code, with the learned potential OrbMol-v2 choosing the steps, 3 runs (4 to 12 atoms): 15 to 21 s each on 16 vCPUs (AMD EPYC).", "r²SCAN+rVV10 single point of a molecule in our DFT code, with a search for lower electronic states, 3 runs (4 to 12 atoms): 29 to 103 s each on 8 vCPUs (AMD EPYC, Intel Xeon).", "rev-vdW-DF2 single point of a molecule in our DFT code, with a search for lower electronic states, 3 runs (4 to 12 atoms): 20 to 109 s each on 8 vCPUs (AMD EPYC, Intel Xeon).", "RPBE single point of a molecule in our DFT code, with a search for lower electronic states, 3 runs (4 to 12 atoms): 10 to 40 s each on 8 vCPUs (AMD EPYC, Intel Xeon).", "HSE06-D3(BJ) single point of a molecule in our DFT code, with a search for lower electronic states, 2 runs (4 atoms): 23 s each on 8 vCPUs (AMD EPYC).", "ωB97M-V single point of a molecule in our DFT code, with a search for lower electronic states, 2 runs (4 atoms): 61 to 68 s each on 8 vCPUs (AMD EPYC).", "HSE06-D3(BJ) single point of a molecule in our DFT code, with a search for lower electronic states (12 atoms): 31 s on 16 vCPUs (AMD EPYC).", "ωB97M-V single point of a molecule in our DFT code, with a search for lower electronic states (12 atoms): 71 s on 16 vCPUs (AMD EPYC).", "r²SCAN+rVV10 single point of the bulk crystal in our DFT code, with a search for lower electronic states (8 atoms): 5 s on 16 vCPUs (AMD EPYC).", "rev-vdW-DF2 single point of the bulk crystal in our DFT code, with a search for lower electronic states (8 atoms): 5 s on 16 vCPUs (AMD EPYC).", "RPBE single point of the bulk crystal in our DFT code, with a search for lower electronic states (8 atoms): 4 s on 16 vCPUs (AMD EPYC).", "HSE06-D3(BJ) single point of the bulk crystal in our DFT code, with a search for lower electronic states (8 atoms): 56 s on 16 vCPUs (AMD EPYC).", "ωB97M-V single point of the bulk crystal in our DFT code, with a search for lower electronic states (8 atoms): 18 s on one H200."]}